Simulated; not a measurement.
{"formula": "MgCoSi3", "space_group": "Cmmm", "property": "relaxed structure and formation energy", "method": {"name": "r²SCAN", "program": "dft", "known_error": "On alloys and other crystals with few anions or none in our tests, it missed measured formation enthalpies by 0.05 eV per atom and volumes by 1.5% on average. Its competing phases and elements may have used any of our builds. Put on one zero, their energies agreed within 0.13 meV per atom in nine of ten, but about one magnetic run in fifty ended in another state."}, "notes": ["A learned potential took the relaxation's first steps, and DFT finished it. No distortion of lower symmetry was looked for, except any that an order of spins or orbitals brings, so the crystal may be unstable against one.", "The hull is built from a list of measured and predicted phases of these elements, in the same method. Most of those were relaxed by a learned potential and then loosely by DFT, which in a few left the potential's cell as it was.", "In our tests the cohesive energies of 22 transition metals missed by 0.4 eV per atom on average, and a compound carries its elements' errors in proportion.", "The states at the Fermi level are averaged over about 0.1 eV.", "A label such as Si1 counts that element's sites, in the structure's order.", "The formation energy is relative to hcp Mg, ferromagnetic fcc Co (lower in r²SCAN than its usual form) and diamond Si.", "Our list of phases has no other structure of this formula, so none was compared.", "r²SCAN puts the magnetic metals Cr, Fe and Co too low in energy beside many of their compounds, so one that has been made can seem unstable, most of all where that element is among its competing phases. In our tests, the formation energies of CoSb, Co₂P, Zr₂Co, HfCo₂, FeGe, FeSi and Cr₃Si lay about 0.1 to 0.2 eV per atom above measured ones, but those of Pt's alloys with Cr or Fe (CrPt₃, FePt, FePt₃ and Fe₃Pt) lay about as far below."], "structure": {"cell": {"a": 3.737, "b": 21.125, "c": 3.834}, "sites": [["Mg", "4i", 0, 0.1626, 0], ["Co", "4j", 0, 0.3882, 0.5], ["Si", "4i", 0, 0.4443, 0], ["Si", "4j", 0, 0.0556, 0.5], ["Si", "4j", 0, 0.2834, 0.5]], "relaxed_in": "r²SCAN", "before_relaxation": {"source": "a calculated one from the Alexandria database", "space_group": "Cmmm", "cell": {"a": 3.742, "b": 21.371, "c": 3.848}, "sites": [["Mg", "4i", 0, 0.1621, 0], ["Co", "4j", 0, 0.3879, 0.5], ["Si", "4i", 0, 0.4447, 0], ["Si", "4j", 0, 0.0552, 0.5], ["Si", "4j", 0, 0.2832, 0.5]]}}, "values": {"formation_energy_eV_per_atom": -0.164, "energy_above_hull_meV_per_atom": 138, "cohesive_energy_eV_per_atom": 4.25, "band_gap_eV": 0.0, "states_at_fermi_level_per_eV_per_atom": 0.38, "unenhanced_sommerfeld_coefficient_mJ_per_K2_per_mol_of_atoms": 0.88, "density_g_per_cm3": 3.68, "volume_Å3_per_atom": 15.13, "magnetic_order": "none", "dimensions_of_bonding": 3, "is_polar": false, "nearest_neighbours_Å": {"Co–Si": 2.21, "Mg–Co": 2.88}, "neighbours": {"Mg": "4 Co at 2.88 Å and 10 Si at 2.91 to 3.19 Å", "Co": "5 Si (3 at 2.21 and 2 at 2.25 Å) and 4 Mg at 2.88 Å", "Si1": "2 Co at 2.25 Å, 5 Si (1 at 2.35 and 4 at 2.68 Å) and 2 Mg at 2.93 Å", "Si2": "2 Co at 2.21 Å, 5 Si (1 at 2.35 and 4 at 2.68 Å) and 2 Mg at 2.96 Å", "Si3": "1 Co at 2.21 Å, 2 Si at 2.34 Å and 6 Mg (4 at 2.91 and 2 at 3.19 Å)"}, "shortest_distances_of_other_pairs_Å": {"Mg–Mg": 3.74, "Co–Co": 3.74}, "lowest_mixture_of_other_formulas": [{"formula": "CoSi2", "space_group": "Fm-3m", "share_of_atoms": 0.6, "formation_energy_eV_per_atom": -0.401, "structure_is_from": "the Materials Project"}, {"formula": "Mg2Si", "space_group": "Fm-3m", "share_of_atoms": 0.3, "formation_energy_eV_per_atom": -0.204, "structure_is_from": "the Materials Project"}, {"formula": "Si", "share_of_atoms": 0.1}], "energy_above_that_mixture_meV_per_atom": 138}, "notes_on_the_results": {"notes": ["No lower state came from starting with parallel or opposed spins. The first, coarse run had moments, which died in the relaxation."]}, "run_times": {"relaxation_and_ground_state": ["The learned potential PET-OMat, first guess at the structure, which DFT may not use (10 atoms): 11 s on 4 vCPUs (AMD EPYC).", "r²SCAN single point, 8 runs (10 atoms): from 7 s (200 k-points, light settings) to 20 s (200 k-points, spin-polarised, light settings) on 4 vCPUs (AMD EPYC), summing to 1.8 min.", "r²SCAN single point, 4 runs (20 atoms, spin-polarised, light settings): from 10 s (120 k-points) to 10 s (100 k-points) on 16 vCPUs, summing to 40 s.", "r²SCAN relaxation, 3 runs (10 atoms): from 12 s (640 k-points, 5 steps) to 26 s (240 k-points, spin-polarised, 6 steps) on 16 vCPUs, summing to 51 s.", "r²SCAN single point with band energies (10 atoms, 432 k-points, bands at 280 k-points): 9 s on 16 vCPUs (AMD EPYC).", "Together these used 35 vCPU-minutes."]}}